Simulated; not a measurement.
{"formula": "Zr2MnPd", "space_group": "P4/mmm", "property": "plasma frequency and Fermi velocity", "method": {"name": "r²SCAN", "program": "The DFT code and BoltzTraP2 26.3.1", "known_error": "In our tests on 28 metals, its plasma frequencies missed the measured ones by 13% in the median and were mostly too high, most of all in the magnets Fe and FeSn, at 1.7 and 2.6 times the measured."}, "notes": ["BoltzTraP2 interpolated the bands from 654 irreducible k-points. The sums over the Fermi surface are at 300 K, without spin–orbit coupling. The plasma frequency is Drude's, unscreened. All electrons are taken to have one mean free path λ, which isn't calculated. Correlations that make electrons heavier are left out.", "These are the figures of the magnetic order that is given, and can change much with that order.", "The remaining notes are on the crystal's structure and ground state.", "r²SCAN can give a metal moments that are too large, or that the real one lacks, and can choose the wrong order."], "values": {"plasma_frequency_eV": 4.49, "rms_fermi_velocity_1e5_m_per_s": 4.9, "resistivity_times_mean_free_path_1e-16_ohm_m2": 12.7, "lowest_plasma_frequency_eV": 3.87, "highest_plasma_frequency_eV": 4.76, "resistivity_times_mean_free_path_along_best_axis_1e-16_ohm_m2": 11.2, "resistivity_times_mean_free_path_along_worst_axis_1e-16_ohm_m2": 17.1, "spin_polarisation_of_current_percent": 34}, "structure": {"cell": {"a": 3.159, "c": 7.464}, "sites": [["Zr", "2g", 0, 0, 0.2512], ["Mn", "1c", 0.5, 0.5, 0], ["Pd", "1d", 0.5, 0.5, 0.5]], "relaxed_in": "r²SCAN", "starting_structure": "a calculated one from the Alexandria database"}, "ground_state": {"method": "r²SCAN", "program": "dft", "energy_above_hull_meV_per_atom": 64, "magnetic_order": "ferrimagnetic"}, "notes_on_the_results": {"notes": ["The plasma frequency is 4.76 eV in the ab plane and 3.87 along c, with a root mean square of 4.49.", "The resistivity times λ is 11.2 × 10⁻¹⁶ Ω m² in the ab plane and 17.1 along c, with a harmonic mean of 12.7.", "The mean plasma frequency is 3.67 eV for the majority spin and 2.57 eV for the minority spin, which add in squares. In these sums the two spins have 0.36 and 0.24 states per eV and atom, with root-mean-square velocities of 5.18 and 4.46 × 10⁵ m/s. With one relaxation time, the current's spin polarisation is 34%, in favour of the majority spin."]}, "run_times": {"this_property": ["r²SCAN single point with band energies, 5 runs (4 atoms, 3,600 k-points, spin-polarised): from 12 s (bands at 252 k-points) to 18 s (bands at 654 k-points) on 16 vCPUs (AMD EPYC), summing to 76 s.", "BoltzTraP2, band interpolation and Boltzmann transport, 3 runs (4 atoms, 7 bands): from 12 s (252 irreducible k-points) to 15 s (654 irreducible k-points) on 4 vCPUs (AMD EPYC), summing to 40 s.", "Together these used 23 vCPU-minutes."]}}